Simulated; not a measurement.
{"formula": "Cu2AlBS4", "space_group": "I-4", "property": "point defect", "of": {"defect": "S vacancy"}, "method": {"name": "r²SCAN supercell at one k-point, searched from several starting structures in PBEsol, corrected for its size, and set against HSE06's band edges", "program": "VASP 6.6.1, with our DFT code for the band edges and the permittivity, and pydefect 0.10.1 for the correction", "known_error": "Seven anion vacancies' levels were 0.6 eV from measured ones on average; formation energies were 0.5 eV off for Schottky and Frenkel pairs, nearly all in halides, and a like calculation of neutral oxygen vacancies was 0.8 eV off."}, "notes": ["The remaining notes are on the crystal's structure and ground state.", "r²SCAN puts Cu's and Ag's filled d levels too high, so such a compound's gap is typically 0.6 to 1.1 eV too narrow, and can close."], "caution": "Some of these results are doubtful; see the notes after them.", "structure": {"cell": {"a": 5.122, "c": 9.85}, "sites": [["Cu", "2a", 0, 0, 0], ["Cu", "2c", 0, 0.5, 0.25], ["Al", "2b", 0, 0, 0.5], ["B", "2d", 0, 0.5, 0.75], ["S", "8g", 0.2192, 0.2794, 0.6362]], "relaxed_in": "r²SCAN", "starting_structure": "a calculated one, made by putting other elements into a structure from the Materials Project or the Crystallography Open Database and relaxing it with the learned potential PET-OMat"}, "values": {"host_band_gap_eV": 3.0, "stable_charges": [2, 0, -1, -2], "transition_levels": [{"charges": "+2/0", "above_valence_band_eV": 0.72, "below_conduction_band_eV": 2.28}, {"charges": "0/-1", "above_valence_band_eV": 2.31, "below_conduction_band_eV": 0.69}, {"charges": "-1/-2", "above_valence_band_eV": 2.77, "below_conduction_band_eV": 0.23}], "formation_energy_with_fermi_level_at_valence_band_top_eV": {"+2": 1.17, "+1": 2.65, "0": 2.61, "-1": 4.92, "-2": 7.69, "-3": 11.05, "-4": 14.55}, "formation_energy_with_fermi_level_in_mid_gap_eV": 2.61, "growth_for_these_energies": {"favours_the_defect": "most", "chemical_potentials_from_elements_at_0_K_eV": {"S": -0.74}, "in_equilibrium_with": ["the phases into which the crystal would decompose, in its place", "elemental Cu", "solid CuBS₂ from the Materials Project", "solid CuB₄S₂ from our own calculations"]}, "opposite_growth": {"chemical_potentials_from_elements_at_0_K_eV": {"S": -0.36}, "in_equilibrium_with": ["the phases into which the crystal would decompose, in its place", "solid CuBS₂ from the Materials Project", "solid B₂S₃ from our own calculations", "solid Cu₃BS₄ from Alexandria"], "adds_to_formation_energy_eV": 0.38}, "unpaired_electrons": {"+2": 0, "0": 0, "-1": 1, "-2": 0}, "capture_of_a_carrier": {"charge_before": -1, "captures": "hole", "zero_phonon_line_eV": 2.31, "relaxation_energy_eV": 0.27, "mean_phonon_energy_meV": 44, "huang_rhys_factor": 6.0, "classical_barrier_to_nonradiative_capture_eV": 3.93, "emission_peak_if_radiative_eV": 2.05, "emission_width_at_300_K_eV": 0.31}}, "ground_state": {"method": "r²SCAN", "program": "our DFT code", "energy_above_hull_meV_per_atom": 12, "magnetic_order": "none"}, "notes_on_the_results": {"notes": ["Charges from +2 to −4 were calculated, in a supercell of 48 atoms whose images lie 9.5 Å apart. There, at one mean-value k-point, away from Γ, VASP relaxed 21 defect structures with PBEsol, and then, with r²SCAN, the best at each charge that the defect held. A relaxation stops, often at its first step in the second functional, once it is predicted to gain under 4 meV more in the first or 8 meV in the second, and that gain is counted. One that runs out of steps may have up to 50 meV left. The size correction (after Kumagai and Oba) uses a static permittivity of 8.5.", "Aligned by the mean electrostatic potential, HSE06's valence-band top lies 0.76 eV below r²SCAN's, and its conduction-band bottom 0.08 eV above r²SCAN's, whose gap is 2.16 eV with the supercell's settings. Unless it is said below, a deep level stays put while those edges move, so its depth changes by that edge's shift.", "The level (+2/0) takes more than one electron at once (negative U), and there the charge +1 lies 0.76 eV higher.", "At a charge of +2, one Al atom nearby moves 1.0 Å away from the site, and then has 3 S at 2.20 Å and 1 Cu at 2.66 Å. At a charge of 0, its nearest B (at first 1.95 Å away) moves about 0.5 Å outwards, its nearest Al (at first 2.26 Å away) moves about 0.45 Å inwards, and its 2 nearest Cu (at first 2.27 to 2.32 Å away) move about 0.55 Å inwards. At a charge of −1, with one unpaired electron and 63% of the atoms' spin on one B, its nearest B (at first 1.95 Å away) moves about 0.25 Å outwards, its nearest Al (at first 2.26 Å away) moves about 0.5 Å inwards, and its 2 nearest Cu (at first 2.27 to 2.32 Å away) move about 0.6 Å inwards. At a charge of −2, one Al atom nearby moves 1.4 Å towards the site, and then has 1 B at 2.22 Å, 2 Cu at 2.44 Å and 1 S at 2.48 Å.", "These energies put the crystal 12 meV per atom above its competing phases of other formulas, which is within the functional's error, so it is taken as level with them, which narrows the chemical potentials' range or fixes them.", "At a charge of −1 the defect can capture a hole from the valence-band top, which frees 2.31 eV. The atoms then move, by 1.5 amu^½ Å in mass-weighted distance, and give 0.27 eV to phonons, so the emission peaks at 2.05 eV. Of that relaxation, 0.05 eV is the correction for the cell's size, mostly for the ions' polarisation beyond it. The motion and its forces are only those within the cell. By the forces that set off that motion, the phonons' mean energy is 44 meV, and so the Huang–Rhys factor is 6.0. That makes the band 0.26 eV wide at half its height in the cold, and 0.31 eV at 300 K. The two states' parabolas cross 3.9 eV up, which is the classical barrier to capture without light. Any error in HSE06's gap passes into these energies. Stiff modes rule the phonons' mean energy, so the Huang–Rhys factor is a lower bound. In our tests in GaN, this method's emission peaks were 0.15 to 0.9 eV too low.", "That near the conduction-band bottom, and at so high a charge, (−1/−2) may not lie in the gap at all, given the error of the correction for the cell's size.", "The size correction reaches 4.1 eV, so the energy at a charge of −3 and −4 is less sure. The level (+2/0) lies inside r²SCAN's own valence band, and would leave the gap if it moved with that edge to HSE06's. Only the nearest neighbours are listed, so longer bonds may be left out. HSE06 often makes so wide a gap too narrow, by a few tenths of an eV or, in the widest, by over 2 eV, so levels may lie further from one edge or both than is given, and one just inside the true gap may be missed. The edges' error also passes into the formation energies of charged states, and of those with a shallow or localised carrier."]}, "run_times": {"this_property": ["Our DFT code, r²SCAN single point (8 atoms, 75 k-points): 6 s on 4 vCPUs (AMD EPYC).", "Our DFT code, HSE06 single point with band energies (8 atoms, 75 k-points, bands at 4 k-points): 32 s on 16 vCPUs (AMD EPYC).", "Our DFT code, r²SCAN single point with band energies (8 atoms, 128 k-points, bands at 4 k-points): 6 s on 4 vCPUs (AMD EPYC).", "Our DFT code, r²SCAN DFPT Γ-point phonons, permittivity and Born charges with their ground state (8 atoms, 128 k-points, further k-points of its own for the field's response): 17 s on 16 vCPUs (AMD EPYC).", "pydefect, finite-size charge corrections, 24 runs: 2 to 3 s each on 4 vCPUs (AMD EPYC), summing to 59 s.", "Its runs, timed or not, include those on the perfect crystal, and any on an element, but not those behind its hull of competing phases."]}}